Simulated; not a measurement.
{"formula": "La2ZnRhO6", "space_group": "R-3", "property": "orbital make-up of the electronic states", "method": {"name": "r²SCAN, with Löwdin's projections of the states", "program": "our DFT code", "known_error": "In our tests on 61 crystals, our DFT code and VASP agreed within 0.05 eV on a centre and 1 point on a share nine times in ten, but another choice of orbitals often changes a share by 10 to 60% of itself, and typically moves a centre by 0.1 eV, or by 0.3 for an early metal's d and 0.7 for a metal's p."}, "notes": ["Our DFT code projects the states on free atoms' orbitals, made orthogonal by Löwdin's method, and our own script averages over energy, so counts and shares are approximate.", "A shell's centre is the mean energy of the middle 80% of its filled states, over all its element's atoms, and its marks are the means around their 10% and 90% points. Its count includes its share of the bonds, so a formally empty shell has one too.", "What a shell has below the lowest energy that is counted, as in the 2s bands of N, O and F, is left out, so its count can be short.", "In our tests against measurement (in arXiv:1505.05245 and arXiv:2007.11150), r²SCAN put the d states of Zn and Cd 1.6 to 3.2 eV too high.", "Energies are from the Fermi level, and states are counted down to −12 eV, or −17 for Zn 3d. A shell may have gaps between its marks, so its centre is a mean and needn't be a level. Weight in a distant band can pull a mark far out, and the centre too.", "Densities of states are of both spins, and are converged to about 5%, except beside narrow peaks and in dips. Those at the Fermi level are averaged over about 0.1 eV, so beside a steep edge they take in its tail.", "The rest of the states lies in shells that aren't named, such as most elements' outer s, or in no orbital, as between the atoms. Most metals' empty p shells aren't projected on, so their neighbours' counts and shares take in part of that weight.", "The d shell of La is wide enough to take in part of the neighbours' states, so its weight in the filled states and at the Fermi level can be too high.", "The f shell of La is empty in the free atom, so its count is mixed in from other states, and its weight in the filled states and at the Fermi level depends much on the projection.", "The remaining notes are on the crystal's structure and ground state.", "Without a U, r²SCAN can turn an insulating oxide or halide with moments into a metal.", "r²SCAN can give a metal moments that are too large, or that the real one lacks, and can choose the wrong order."], "caution": "The crystal's structure or ground state is in some doubt; see the notes after the results.", "values": {"filled_shells": {"La 5d": {"electrons_per_atom": 1.2, "centre_eV": -3.66, "lower_mark_eV": -5.9, "upper_mark_eV": -1.4}, "La 4f": {"electrons_per_atom": 0.2, "centre_eV": -2.76, "lower_mark_eV": -5.2, "upper_mark_eV": -1.0}, "Zn 3d": {"electrons_per_atom": 9.9, "centre_eV": -5.42, "lower_mark_eV": -6.4, "upper_mark_eV": -2.9}, "Rh 4d": {"electrons_per_atom": 6.9, "centre_eV": -3.34, "lower_mark_eV": -6.3, "upper_mark_eV": -0.3}, "O 2p": {"electrons_per_atom": 4.9, "centre_eV": -3.28, "lower_mark_eV": -6.0, "upper_mark_eV": -1.3}}, "states_at_the_fermi_level_per_eV_per_atom": 0.13, "mean_states_per_eV_per_atom_in_ranges_from_the_fermi_level": {"−1.5 to 0 eV": 0.43, "−0.3 to 0 eV": 0.41, "0 to 0.3 eV": 0.27, "0 to 1.5 eV": 0.067}, "shares_at_the_fermi_level_percent": {"Rh 4d": 54, "O 2p": 38, "La 5d": 3, "La 4f": 1, "Zn 3d": 1, "the rest": 2}, "states_at_the_fermi_level_per_eV_per_atom_of_its_element": {"La 5d": 0.022, "La 4f": 0.007, "Zn 3d": 0.01, "Rh 4d": 0.7, "O 2p": 0.081}}, "structure": {"cell": {"a": 5.674, "c": 13.287}, "sites": [["La", "6c", 0, 0, 0.2509], ["Zn", "3a", 0, 0, 0], ["Rh", "3b", 0, 0, 0.5], ["O", "18f", 0.007, 0.4244, 0.2494]], "relaxed_in": "r²SCAN", "starting_structure": "a calculated one from the Alexandria database"}, "ground_state": {"method": "r²SCAN", "program": "our DFT code", "energy_above_hull_meV_per_atom": 12, "magnetic_order": "ferromagnetic", "kind_of_order_is_decided_in_this_method": false}, "notes_on_the_results": {"notes": ["Within 1.5 eV of the Fermi level the density of states, per eV and atom and averaged over about 0.1 eV, is highest (0.79) at −0.40 eV. It stays above half of that from −0.62 to −0.12 eV. Within 1.5 eV of the Fermi level it is lowest (0.000) at +1.15 eV.", "The remaining notes are on the crystal's structure and ground state.", "The crystal lies 12 meV per atom above another structure of this formula, a measured one (COD 1521887) in space group P2_1/c.", "The magnetic order is undecided, since the lowest states are too close to rank with confidence.", "A distortion to a lower symmetry strains the crystal by up to 0.9% and shifts atoms by up to 0.05 Å, which is averaged out in the structure that is given.", "The ground state leaves out spin–orbit coupling, which is strong on Rh, and can change or remove the moments, and with them the order and any gap."]}, "run_times": {"this_property": ["Our DFT code, r²SCAN single point with density of states (10 atoms, 8×8×8 k-mesh, 14×14×14 k-mesh for the density of states, spin-polarised): 4.9 min on 16 vCPUs (Intel Xeon)."]}}